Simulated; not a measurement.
{"formula": "Tb3NiGe2", "space_group": "Pnma", "property": "electric field gradients and quadrupole couplings", "method": {"name": "r²SCAN", "program": "our DFT code", "known_error": "In our tests on 74 crystals, none a known magnet or with a U, 83 quadrupole couplings lay typically 10% from the measured ones, but small ones can be far off, and in four salts with nearly degenerate d orbitals Fe's Mössbauer splittings were mostly 1.6 to 3 times too large."}, "notes": ["The gradients are for atoms at rest. Vzz is the tensor's principal value of largest size. A coupling is the size of eQVzz/h, for the isotope's tabulated quadrupole moment Q (Stone, IAEA, INDC(NDS)-0833, 2021). A site's number counts its element's sites in the structure's order.", "The gradient at Ni is less sure than the known error says. In our repeats of gradients over 0.3 × 10²¹ V/m² that passed our other checks, our DFT code's and VASP's sizes differed by over a quarter at 17 of 48 sites of Ni and 12 of 44 of Ir, against 4% of all others.", "The gradients are those of the magnetic state, whose order, uneven filling of the orbitals or slight distortion can give a site a gradient or an asymmetry that the structure's symmetry forbids. Where it makes a site's atoms differ, the largest is given. An NQR line leaves out the hyperfine field of that order, which would split it.", "In our tests on five metals of lanthanides with 4f in the core, each relaxed in both codes, our DFT code's and VASP's gradients at atoms other than the lanthanide and Pt differed by up to a quarter, and small ones and their asymmetries by more.", "Any hyperfine field from the 4f moments of Tb is left out.", "The remaining notes are on the crystal's structure and ground state.", "Tb is calculated as trivalent, with its 4f electrons held in the core, so their moment and levels are left out. Its PAW file is pslibrary's, regenerated with an added f projector that was set by agreement with VASP."], "caution": "Some of these results are doubtful; see the notes after them.", "structure": {"cell": {"a": 11.406, "b": 4.162, "c": 11.322}, "sites": [["Tb", "4c", 0.0587, 0.25, 0.1275], ["Tb", "4c", 0.2194, 0.25, 0.8033], ["Tb", "4c", 0.381, 0.25, 0.0561], ["Ni", "4c", 0.1282, 0.25, 0.3669], ["Ge", "4c", 0.3063, 0.25, 0.4952], ["Ge", "4c", 0.4806, 0.25, 0.8127]], "relaxed_in": "r²SCAN", "starting_structure": "a calculated one from the Materials Project"}, "values": {"sites": {"Tb1": {"Vzz_1e21_V_per_m2": null}, "Tb2": {"Vzz_1e21_V_per_m2": null}, "Tb3": {"Vzz_1e21_V_per_m2": null}, "Ni": {"Vzz_1e21_V_per_m2": 8.04, "asymmetry": 0.41, "isotope": "61Ni", "quadrupole_coupling_size_MHz": 31.5, "highest_NQR_line_MHz": 16.2}, "Ge1": {"Vzz_1e21_V_per_m2": -4.4, "asymmetry": 0.95, "Vzz_axis": "along b", "isotope": "73Ge", "quadrupole_coupling_size_MHz": 20.8, "highest_NQR_line_MHz": 3.2}, "Ge2": {"Vzz_1e21_V_per_m2": 2.63, "asymmetry": 0.42, "Vzz_axis": "along b", "isotope": "73Ge", "quadrupole_coupling_size_MHz": 12.5, "highest_NQR_line_MHz": 2.05}}}, "ground_state": {"method": "r²SCAN", "program": "our DFT code", "energy_above_hull_meV_per_atom": 0, "magnetic_order_without_4f_moments": "ferromagnetic", "kind_of_order_is_decided_in_this_method": false}, "notes_on_the_results": {"notes": ["In 10²¹ V/m², Vzz comes out as +6.12 (asymmetry 0.88) at Tb1, −9.94 (asymmetry 0.96) at Tb2 and +9.64 (asymmetry 0.28) at Tb3. That isn't given as a value, since the 4f electrons are frozen as a round shell, which leaves out their own gradient.", "By Löwdin's projections, Ge1's p orbital along the axis of Vzz holds 1.14 electrons, and the two across it 1.11 each on average; Ge2's p orbital along the axis of Vzz holds 1.10 electrons, and the two across it 1.15 each on average. These counts move charge from anions to cations, so they compare only between sites with like neighbours, and to about 0.03 electron. In our tests an imbalance of under 0.2 electron followed the gradient poorly.", "At Ni, a coarser mesh of k-points may change the gradient by up to a quarter, or by 0.04 × 10²¹ V/m² where it is small.", "Where the asymmetry is near 1, Vzz's sign and axis say little.", "The remaining notes are on the crystal's structure and ground state.", "The magnetic order is undecided, since a rougher run with opposed spins, which are slight within the atomic spheres, ended near or below parallel spins and wasn't followed up. DFT often gives a metal weak moments, outside its 4f shells, that the real one lacks, so this one's may not be real. In the real crystal, ordered 4f spins can induce such weak moments, and set their order."]}, "run_times": {"this_property": ["Our DFT code, r²SCAN single point with electric field gradients, 2 runs (24 atoms, spin-polarised): 2.2 min (162 k-points) and 4.0 min (352 k-points) on 16 vCPUs (AMD EPYC).", "Our DFT code, r²SCAN single point (24 atoms, 162 k-points, spin-polarised): 2.5 min on 16 vCPUs (AMD EPYC).", "Together these used 2.3 vCPU-hours."]}}